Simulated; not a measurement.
{"formula": "Fe2VGa", "space_group": "Fm-3m", "property": "Raman spectrum", "method": {"name": "harmonic modes at Γ, from force constants by displacements in r²SCAN", "program": "The DFT code, with our own scripts for the modes and their symmetries", "known_error": "In our tests on 8 metals, half of 23 measured Raman lines were met within 2.1%, but three were 13 to 15% off."}, "notes": ["The lines' areas aren't calculated.", "The magnetic order has less symmetry than the atoms, and the modes are averaged over its domains, so any splitting that it causes is left out.", "Scattering by magnons is left out.", "The k-points can move a metal's low modes far: in our tests a denser mesh raised one by half in one metal, and made a large imaginary one real in another.", "The remaining notes are on the crystal's structure and ground state.", "r²SCAN puts the magnetic metals Cr, Fe and Co too low in energy beside many of their compounds, so one that has been made can seem unstable, most of all where that element is among its competing phases.", "r²SCAN can give a metal moments that are too large, or that the real one lacks, and can choose the wrong order."], "caution": "Some of these results are doubtful; see the notes after them.", "values": {"lines_allowed_by_symmetry": 1, "strongest_line_cm-1": 250, "strongest_line_percent_of_area": null, "strongest_line_efficiency_1e-9_per_cm_per_sr": null, "total_efficiency_1e-9_per_cm_per_sr": null, "lines": [{"frequency_cm-1": 250, "symmetry": "T2g", "kinetic_energy_and_motion": "Fe 100%"}], "optical_modes_by_where_symmetry_allows_them": {"Raman": "T2g", "infrared": "2T1u"}}, "structure": {"cell": {"a": 5.794}, "sites": [["Fe", "8c", 0.25, 0.25, 0.25], ["V", "4a", 0, 0, 0], ["Ga", "4b", 0.5, 0.5, 0.5]], "relaxed_in": "r²SCAN", "starting_structure": "a calculated one from the Materials Project"}, "ground_state": {"method": "r²SCAN", "program": "dft", "energy_above_hull_meV_per_atom": 18, "magnetic_order": "antiferromagnetic"}, "notes_on_the_results": {"notes": ["In r²SCAN the crystal has no gap, so any laser would be in resonance.", "A separate calculation of its harmonic spectrum, by frozen waves, found no imaginary mode at its own wavevectors.", "The remaining notes are on the crystal's structure and ground state.", "In its magnetic order, a distortion strains the crystal by up to 0.8%, which is averaged out in the structure that is given."]}, "run_times": {"this_property": ["r²SCAN finite-difference Γ-point phonons with their ground state (8 atoms, 864 k-points, spin-polarised): 6.9 min on 16 vCPUs (AMD EPYC)."]}}